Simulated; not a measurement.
{"formula": "Ba2Mn(HPO4)2(H2PO4)2", "space_group": "P2_1/c", "property": "band gap", "method": {"name": "HSE06, without phonons or spin–orbit coupling", "program": "dft"}, "notes": ["Excitations within a partly filled d shell can absorb light far below this gap.", "The remaining notes are on the crystal's structure and ground state.", "r²SCAN+U can choose the wrong magnetic order, or give one to a crystal that really has none."], "caution": "The crystal's structure or ground state is in some doubt; see the notes after the results.", "structure": {"cell": {"a": 5.417, "b": 10.125, "c": 12.181, "beta": 99.88}, "sites": [["Ba", "4e", 0.133, 0.1498, 0.3226], ["Mn", "2a", 0, 0, 0], ["H", "4e", 0.2997, 0.5385, 0.0702], ["H", "4e", 0.3828, 0.6778, 0.7547], ["H", "4e", 0.4244, 0.1791, 0.0584], ["P", "4e", 0.2389, 0.7, 0.9477], ["P", "4e", 0.4194, 0.0116, 0.8069], ["O", "4e", 0.0784, 0.7168, 0.5106], ["O", "4e", 0.1603, 0.6953, 0.8225], ["O", "4e", 0.1824, 0.0106, 0.8573], ["O", "4e", 0.2386, 0.5514, 0.9872], ["O", "4e", 0.3504, 0.0501, 0.1195], ["O", "4e", 0.3801, 0.5584, 0.1937], ["O", "4e", 0.4746, 0.1627, 0.7868], ["O", "4e", 0.4745, 0.2382, 0.5212]], "relaxed_in": "r²SCAN+U (U = 1.7 eV on Mn)", "starting_structure": "a measured one from the Crystallography Open Database"}, "values": {"band_gap_eV": 5.9, "gap_type": "direct", "valence_top_at": "Γ", "conduction_bottom_at": "Γ", "least_direct_gap_eV": 5.9, "sizes_of_the_largest_moments_within_atomic_spheres_μB": {"Mn": 4.29}}, "ground_state": {"method": "r²SCAN+U", "program": "dft", "energy_above_hull_meV_per_atom": 0, "band_gap_eV": 4.82, "magnetic_order": "ferromagnetic", "kind_of_order_is_decided_in_this_method": false}, "notes_on_the_results": {"notes": ["Both edges belong to the majority spin.", "The remaining notes are on the crystal's structure and ground state.", "The magnetic order is undecided, since the lowest states are too close to rank with confidence.", "The gap depends on the order: in r²SCAN+U and on the same k-points, another state, with opposed spins and no net moment, has a gap that is 0.12 eV wider."], "on_the_method": {"known_error": "We have no test on such salts of divalent manganese, and in our tests on ten ionic halides without moments, to which it gave 4 to 6 eV, HSE06 was 1.1 to 2.6 eV narrower than the measured band gap."}}, "run_times": {"this_property": ["HSE06 single point with band energies (58 atoms, 12 k-points, bands at 6 k-points, spin-polarised): 64 s on 32 vCPUs (AMD EPYC)."]}}